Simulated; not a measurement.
{"formula": "MgSc3Hf2N6", "space_group": "C2/m", "property": "relaxed structure and formation energy", "method": {"name": "r²SCAN", "program": "dft", "known_error": "On compounds other than oxides and halides in our tests, it missed measured formation enthalpies by 0.06 eV per atom and volumes by 1.6% on average. Its competing phases and elements may have used any of our builds. Put on one zero, their energies agreed within 0.13 meV per atom in nine of ten, but about one magnetic run in fifty ended in another state."}, "notes": ["A learned potential took the relaxation's first steps, and DFT finished it. No distortion of lower symmetry was looked for, except any that an order of spins or orbitals brings, so the crystal may be unstable against one.", "The values with spin–orbit coupling rest on a further run, with no atom moved. All the others leave it out.", "The hull is built from a list of measured and predicted phases of these elements, in the same method. Most of those were relaxed by a learned potential and then loosely by DFT, which in a few left the potential's cell as it was.", "In our tests the cohesive energies of 22 transition metals missed by 0.4 eV per atom on average, and a compound carries its elements' errors in proportion.", "The states at the Fermi level are averaged over about 0.1 eV.", "A label such as Sc1 counts that element's sites, in the structure's order.", "Our list of phases has no other structure of this formula, so none was compared."], "structure": {"cell": {"a": 13.811, "b": 3.179, "c": 6.356, "beta": 103.4}, "sites": [["Mg", "2a", 0, 0, 0], ["Sc", "2c", 0, 0, 0.5], ["Sc", "4i", 0.3372, 0, 0.165], ["Hf", "4i", 0.3374, 0, 0.6733], ["N", "4i", 0.1676, 0, 0.0884], ["N", "4i", 0.1676, 0, 0.5795], ["N", "4i", 0.4975, 0, 0.7453]], "relaxed_in": "r²SCAN", "before_relaxation": {"source": "a calculated one from the Alexandria database", "space_group": "C2/m", "cell": {"a": 13.869, "b": 3.191, "c": 6.381, "beta": 103.36}, "sites": [["Mg", "2a", 0, 0, 0], ["Sc", "2c", 0, 0, 0.5], ["Sc", "4i", 0.3371, 0, 0.1652], ["Hf", "4i", 0.3371, 0, 0.6729], ["N", "4i", 0.1677, 0, 0.0888], ["N", "4i", 0.1677, 0, 0.5792], ["N", "4i", 0.4973, 0, 0.7452]]}}, "values": {"formation_energy_eV_per_atom": -1.997, "energy_above_hull_meV_per_atom": 18, "cohesive_energy_eV_per_atom": 6.6, "band_gap_eV": 0.0, "states_at_fermi_level_per_eV_per_atom": 0.13, "unenhanced_sommerfeld_coefficient_mJ_per_K2_per_mol_of_atoms": 0.3, "density_g_per_cm3": 7.34, "volume_Å3_per_atom": 11.31, "magnetic_order": "none", "formation_energy_with_spin_orbit_eV_per_atom": -1.996, "band_gap_with_spin_orbit_eV": 0.0, "states_at_fermi_level_with_spin_orbit_per_eV_per_atom": 0.13, "dimensions_of_bonding": 3, "is_polar": false, "nearest_neighbours_Å": {"Hf–N": 2.15, "Sc–N": 2.22, "Mg–N": 2.25}, "neighbours": {"Mg": "6 N (2 at 2.25 and 4 at 2.26 Å) [MgN₆ octahedron]", "Sc1 and Sc2": "6 N at 2.22 to 2.28 Å, 6 Sc at 3.15 to 3.22 Å, 4 Hf at 3.13 to 3.25 Å and 2 Mg at 3.13 to 3.18 Å [ScN₆ octahedron]", "Hf": "6 N at 2.15 to 2.28 Å, 2 Mg at 3.12 Å, 6 Sc at 3.13 to 3.25 Å and 4 Hf (2 at 3.18 and 2 at 3.28 Å) [HfN₆ octahedron]", "N1": "2 Hf at 2.21 Å, 1 Mg at 2.25 Å and 3 Sc (2 at 2.25 and 1 at 2.28 Å)", "N2": "3 Hf (2 at 2.25 and 1 at 2.28 Å) and 3 Sc (1 at 2.25 and 2 at 2.28 Å)", "N3": "1 Hf at 2.15 Å, 3 Sc (1 at 2.22 and 2 at 2.23 Å) and 2 Mg at 2.26 Å"}, "shortest_distances_of_other_pairs_Å": {"Mg–Mg": 3.18}, "lowest_mixture_of_other_formulas": [{"formula": "Sc3HfN4", "space_group": "Cmmm", "share_of_atoms": 0.667, "formation_energy_eV_per_atom": -2.183, "structure_is_from": "Alexandria"}, {"formula": "MgHfN2", "space_group": "I4_1/amd", "share_of_atoms": 0.333, "formation_energy_eV_per_atom": -1.68, "structure_is_by_analogy": true}], "energy_above_that_mixture_meV_per_atom": 18}, "notes_on_the_results": {"notes": ["Through its 6 N, Mg shares edges with 2 Mg, 6 Sc and 4 Hf, and corners with 6 Sc. Through its 6 N, Sc1 shares edges with 2 Mg, 6 Sc and 4 Hf, and corners with 4 Mg and 2 Hf. Through its 6 N, Sc2 shares edges with 2 Mg, 6 Sc and 4 Hf, and corners with 1 Mg and 5 Hf. Through its 6 N, Hf shares edges with 2 Mg, 6 Sc and 4 Hf, and corners with 6 Sc.", "The formation energy is relative to hcp Mg, hcp Sc (ferromagnetic in r²SCAN, unlike the real metal; the moments lower that metal by about 40 meV per Sc atom), hcp Hf and N₂ molecules.", "No lower state came from starting with parallel spins."]}, "run_times": {"relaxation_and_ground_state": ["The learned potential PET-MAD, first guess at the structure, which DFT may not use (12 atoms): 13 s on 4 vCPUs (AMD EPYC).", "r²SCAN single point, 2 runs (12 atoms): 13 s (80 k-points, spin-polarised) and 14 s (270 k-points, light settings) on 4 vCPUs (AMD EPYC).", "r²SCAN single point, 3 runs (12 atoms): from 8 s (270 k-points, spin-polarised, light settings) to 10 s (756 k-points) on 16 vCPUs (AMD EPYC), summing to 26 s.", "r²SCAN relaxation (12 atoms, 288 k-points, 5 steps): 12 s on 16 vCPUs (AMD EPYC).", "r²SCAN single point with band energies (12 atoms, 288 k-points, bands at 463 k-points): 15 s on 16 vCPUs (AMD EPYC).", "r²SCAN single point with density of states (12 atoms, 135 k-points, 1,080-point k-mesh for the density of states): 9 s on 16 vCPUs (AMD EPYC).", "r²SCAN+SOC single point with density of states (12 atoms, 135 k-points, 1,080-point k-mesh for the density of states): 36 s on 16 vCPUs (AMD EPYC).", "Together these used 29 vCPU-minutes."]}}